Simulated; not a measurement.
{"formula": "C8H4N2", "space_group": "Pmn2_1", "property": "spin–orbit splittings at the band edges", "method": {"name": "r²SCAN with spin–orbit coupling", "program": "dft", "known_error": "In our tests on 11 semiconductors with no atom heavier than tellurium, r²SCAN's split-off energies were typically 5% under the measured ones (in Carrier and Wei, arXiv:cond-mat/0403409), while its gaps are usually too narrow, and its spin splittings have had only one test against measurement (Sakano et al., arXiv:1205.3005)."}, "notes": ["The bands, and so the gap, were made self-consistent with spin–orbit coupling, with no atom moved.", "Coordinates of k are in the reciprocal axes of the conventional cell.", "The remaining notes are on the crystal's structure and ground state.", "In a crystal of molecules, the gap in r²SCAN+rVV10 was typically 35 to 45% narrower than by G₀W₀ in our tests."], "values": {"r²SCAN_gap_without_the_coupling_eV": 3.57, "r²SCAN_gap_with_the_coupling_eV": 3.57, "valence_top_at": "near k = (0.06, 0, 0.28)", "conduction_bottom_at": "zone-boundary point k = (0.5, 0.5, 0.5)", "valence_spin_splitting_meV": 0, "conduction_spin_splitting_meV": 0}, "structure": {"cell": {"a": 12.434, "b": 3.718, "c": 6.885}, "sites": [["C", "4b", 0.056, 0.0758, 0], ["C", "4b", 0.0568, 0.8054, 0.3176], ["C", "4b", 0.1126, 0.9406, 0.1578], ["C", "4b", 0.1141, 0.665, 0.4791], ["H", "4b", 0.0997, 0.1837, 0.8771], ["H", "4b", 0.1995, 0.9379, 0.1588], ["N", "4b", 0.1604, 0.5492, 0.6108]], "relaxed_in": "r²SCAN+rVV10", "starting_structure": "a measured one from the Crystallography Open Database"}, "ground_state": {"method": "r²SCAN+rVV10", "program": "dft", "energy_above_hull_meV_per_atom": 322, "magnetic_order": "none"}, "notes_on_the_results": {"notes": ["Without the coupling, neither edge is a threefold level that lies clear of the other bands, so no split-off energy is given.", "Spins at the valence edge: the band's two branches lie within 1 meV of each other. The edge is a valley away from the k-points at which time reversal makes them meet, so it has no linear coefficient.", "Spins at the conduction edge: the band's two branches lie within 1 meV of each other. At the zone-boundary point k = (0.5, 0.5, 0.5) the level is fourfold, or nearly, so no one linear coefficient describes it.", "The remaining notes are on the crystal's structure and ground state.", "Its volume ends 7% smaller than in the measured structure from which it began. The calculation leaves out thermal and zero-point expansion."]}, "run_times": {"this_property": ["r²SCAN single point (28 atoms, 30 k-points): 13 s on 4 vCPUs (AMD EPYC).", "r²SCAN single point (28 atoms, 150 k-points): 10 s on 16 vCPUs (AMD EPYC).", "r²SCAN single point with band energies, 2 runs (28 atoms, 30 k-points): 10 s (bands at 31 k-points) and 16 s (bands at 73 k-points) on 16 vCPUs (AMD EPYC).", "r²SCAN single point with band energies (28 atoms, 30 k-points, bands at 6 k-points): 16 s on 4 vCPUs (AMD EPYC).", "r²SCAN+SOC single point with band energies (28 atoms, 30 k-points, with a search for the band edges over many further k-points): 51 s on 16 vCPUs (AMD EPYC).", "Together these used 25 vCPU-minutes."]}}